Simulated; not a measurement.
{"formula": "Tl2CeBr6", "space_group": "R-3", "property": "effective masses", "method": {"name": "r²SCAN+rVV10 without spin–orbit coupling or phonons, as the bare bands' conductivity masses, averaged over each edge's carriers at 300 K", "program": "The DFT code and BoltzTraP2 26.3.1"}, "notes": ["A carrier's mass is the harmonic mean over directions.", "The distance to the next band is the least at one k-point, among the states within 0.1 eV of the edge.", "A density-of-states mass gives the effective density of states at 300 K, and can lie under the conductivity mass where a band isn't parabolic.", "Spin–orbit coupling on its heavy atoms can change the masses markedly.", "Values are capped at 50 mₑ. A heavier mass is only rough, and the interpolation's noise can make it far too light.", "Coordinates of k are in the reciprocal axes of the conventional cell.", "The remaining notes are on the crystal's structure and ground state.", "r²SCAN leaves the 4f electron of trivalent Ce at the Fermi level, which can make an insulator a metal. A partly filled 4f shell has several states in r²SCAN, and a calculation can end in one that is up to 0.1 eV per atom above the lowest.", "Without spin–orbit coupling, the gap in r²SCAN+rVV10 of a halide of Tl or Pb is typically about 10% too narrow."], "caution": "Some of these results are doubtful; see the notes after them.", "values": {"electron_mass_mₑ": "over 50", "electron_masses_by_direction_mₑ": {"in the ab plane": "over 50", "along c": "over 50"}, "electron_density_of_states_mass_mₑ": 38, "effective_density_of_conduction_states_at_300_K_per_cm3": 5.8e+21, "conduction_bottom_at": "zone-boundary point k = (0, 0.5, 1)", "distance_to_the_next_conduction_band_eV": 0.16, "hole_mass_mₑ": 3.7, "hole_masses_by_direction_mₑ": {"in the ab plane": 2.8, "along c": 10}, "hole_density_of_states_mass_mₑ": 11, "effective_density_of_valence_states_at_300_K_per_cm3": 9.7e+20, "valence_top_at": "near k = (0, 0.2, 1)", "distance_to_the_next_valence_band_eV": 0.02}, "structure": {"cell": {"a": 7.719, "c": 17.851}, "sites": [["Tl", "6c", 0, 0, 0.2734], ["Ce", "3a", 0, 0, 0], ["Br", "18f", 0.092, 0.3349, 0.086]], "relaxed_in": "r²SCAN+rVV10", "starting_structure": "a calculated one, made by putting other elements into a structure from the Materials Project or the Crystallography Open Database and relaxing it with the learned potential PET-OMat"}, "ground_state": {"method": "r²SCAN+rVV10", "program": "dft", "energy_above_hull_meV_per_atom": 18, "magnetic_order": "none"}, "notes_on_the_results": {"notes": ["The conduction band comes within 0.02 eV of its bottom at a point near k = (0, 0.2, 1) too.", "Electrons, whose edge lies at the zone-boundary point k = (0, 0.5, 1): 1800 mₑ in the ab plane and 3000 along c, with a harmonic mean of 2100. Their band comes within 0.02 eV of that edge at a point near k = (0, 0.2, 1), where the gap counts as direct. Their density-of-states mass, with all bands and valleys, is 37.8 mₑ. At the edge's own wavevector, the next band lies 0.17 eV higher. Among the states within 0.1 eV of the edge, that vertical distance falls to about 0.16 eV.", "HSE06 puts the conduction bottom at zone-boundary point k = (0, 0, 1.5), so the electrons' masses may differ from these.", "HSE06 puts the valence top near k = (0, 0.25, 1.25), so the holes' masses may differ from these.", "The conduction band may be cerium's 4f, which r²SCAN misplaces.", "The remaining notes are on the crystal's structure and ground state.", "The crystal's relaxation moved far from the starting structure.", "Another structure of this formula, one from Alexandria in space group P2_1/c, lies 10 meV per atom below the crystal.", "Its Ce comes out tetravalent, with no moment, which is doubtful in a compound without N, O, F or Cl: in our tests Ce was trivalent in all 30 such compounds that had a gap and a measured structure, though most of their formulas ask for that. So the real crystal, if it exists, may have moments on Ce, and then a narrower gap or none, whatever the method's usual error."], "on_the_method": {"known_error": "We have no test on bands as narrow as its electrons' and holes', whose masses depend strongly on the functional, and whose real carriers often hop as small polarons."}}, "run_times": {"this_property": ["r²SCAN+rVV10 single point with band energies, 2 runs (9 atoms, 3×3×3 k-mesh): 5 s (bands at 1 k-point) and 8 s (bands at 30 k-points) on 4 vCPUs (AMD EPYC).", "r²SCAN+rVV10 single point with band energies, 4 runs (9 atoms, 3×3×3 k-mesh): from 8 s (bands at 223 k-points) to 15 s (bands at 320 k-points) on 16 vCPUs (AMD EPYC), summing to 46 s.", "BoltzTraP2, band interpolation and Boltzmann transport (9 atoms, 12 bands, 489 irreducible k-points): 8 s on 4 vCPUs (Intel Xeon).", "Together these used 14 vCPU-minutes."]}}